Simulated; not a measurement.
{"material": "amorphous HfAl₂O₅", "defect": "Mo in place of Al", "method": "These results are calculated by density functional theory, in the hybrid HSE06 unless a key names another functional. The film is modelled by 6 periodic cells, with no surface, which were chosen from 8 for a low energy and a wide gap. First the learned potential PET-MAD-S 1.6 quenched them from the melt at about 70 K/ps, with springs to keep hot anions from pairing. r²SCAN then aged each by keeping whichever of over 100 local disturbances lowered it, and r²SCAN+rVV10 relaxed it to zero stress. Plain r²SCAN then relaxed its atoms once more. Each site is a random Al atom of a cell. The film only relaxes about the defect, and isn't melted or annealed with it, so an impurity that was there during growth may be bonded otherwise. Our plane-wave PAW DFT code relaxed each charge at fixed volume and spin, first in r²SCAN (500 eV) from distorted starts and from the neighbouring charges' structures, and then in HSE06 (450 eV) from the best of those, at the k-point (¼, ¼, ¼), with Γ too for the band edges. Spin–orbit coupling and zero-point motion are left out. Charged cells have Kumagai and Oba's correction, and vertical levels that of Gake et al., both in our own code, with the film's dielectric constants from perturbation theory in r²SCAN, at Γ in one to three of its cells.", "known_error": "In our tests, mostly on vacancies, H and main-group guests in oxides and nitrides, a site's thermodynamic level in HSE06 moved by 0.05 eV in VASP at the same structures (root mean square), by 0.2 in a cell four times as large, and by 0.2 with 60% more starts, which moved a mean of six sites by 0.1. Most hardly moved, and a few by 1 eV or more. Those starts moved HSE06's vertical levels by 0.4 eV, and formation energies in both HSE06 and r²SCAN by 0.2, apart from two sites in Si₃N₄. Where we compared them, HSE06's gaps of such cells lay from about 1.5 eV under measured ones (SiO₂ and AlN) to about 1 over (Nb₂O₅), so whether a level near an edge is in a real film's gap isn't settled.", "check_against_measurements": "In HSE06, eleven vertical levels in amorphous oxides were 0.9 eV from measured absorption, photoemission and detrapping energies (root mean square), which misses our bar of 0.6, though an absorption also has the attraction that these leave out. The error in a change was 1.2 eV, against 2.1 for predicting none. HSE06's thermodynamic levels in two silicate glasses failed against redox potentials in melts: under 80% of pairs were in order, and changes were worse than predicting none. A melt compensates each charge and these cells don't, and the errors follow the defect's charge, by about 1 eV for each unit.", "definitions": "A level is the Fermi level at which two relaxed charges are equal in energy, whatever barrier lies between them. A vertical level keeps the atoms of its first charge, and has no attraction between electron and hole. Each method's edges are its own highest filled and lowest empty levels of the same cell with nothing added. They can be tail states, and they and the film's own traps can lie on the miscoordinated atoms that a fast quench leaves. U is the level at which a charge gains an electron less that at which it loses one. It is given only at sites where every carrier is on or beside the defect, and the spin on the Mo changes in both steps with no bond between anions made or broken, so its mean needn't be the difference of the mean levels. A carrier counts as spread if under about half of it lies in a sphere of 15 atoms' volume. So small a cell can't hold a shallow, hydrogen-like state. A state with no unpaired electron is spin-restricted. Each method has its own state of each charge, which is the lowest that it found, except that one with a spread carrier has to be 0.7 eV lower to count, and one with a carrier trapped elsewhere 0.5 eV. Charges that weren't tried can be lower, as the film itself can trap further carriers. A bond is any contact within 0.45 Å of the covalent radii's sum that no third atom bridges at over 80°. Formation energies have the Fermi level at the method's own valence edge, and exchange atoms with bcc Mo and fcc Al. They leave out what the glass itself gained, where undoing the defect shows a gain. If the Mo held all the change, its formal valence would be the charge plus 3. An atom's spin or share is that in its Voronoi cell.", "charges_tried": ["+3", "+2", "+1", "0", "−1"], "site": "3 of 6", "place_angstrom": [9.76, 1.92, 10.57], "bonds_of_the_Al_that_was_there_in_r2scan": "O at 1.76, O at 1.78, O at 1.80, O at 1.81, O at 1.95 Å", "the_host_cells_atoms_by_number_of_bonds_in_r2scan": {"Al": {"4": 9, "5": 15, "6": 4}, "Hf": {"6": 4, "7": 8, "8": 2}, "O": {"2": 1, "3": 47, "4": 22}}, "structure_before_relaxing_made_from_the_r2scan_host": {"lattice_angstrom": [[10.481, 0.263, -0.038], [0.264, 10.59, -0.136], [-0.039, -0.135, 10.837]], "positions_angstrom": {"Al1": [2.54, 3.18, 4.39], "Al2": [7.61, 3.88, 3.61], "Al3": [4.09, 4.8, 6.17], "Al4": [2.14, 8.14, 10.09], "Al5": [4.67, 5.15, 3.28], "Al6": [1.59, 0.49, 8.94], "Al7": [3.72, 10.26, 3.5], "Al8": [9.7, 6.68, 6.04], "Al9": [6.31, 9.16, 2.06], "Al10": [3.95, 3.42, 10.56], "Al11": [9.69, 4.06, 1.84], "Al12": [10.24, 7.91, 8.89], "Al13": [7.59, 6.3, 1.47], "Al14": [4.96, 1.39, 8.42], "Al15": [0.6, 8.87, 3.81], "Al16": [2.54, 2.82, 7.79], "Al17": [7.03, 5.8, 5.54], "Al18": [2.71, 5.88, 8.88], "Al19": [3.35, 7.82, 2.44], "Al20": [9.65, 8.5, 0.91], "Al21": [8.26, 8.24, 3.76], "Al22": [1.1, 8.61, 6.72], "Al23": [0.82, 0.79, 4.53], "Al24": [1.73, 5.48, 1.15], "Al25": [1.81, 6.0, 4.28], "Al26": [3.59, 10.35, 6.35], "Al27": [10.05, 3.88, 5.13], "Hf28": [7.59, 8.49, 7.12], "Hf29": [4.67, 6.72, 10.85], "Hf30": [1.92, 1.95, 1.38], "Hf31": [9.55, 1.03, 7.12], "Hf32": [7.17, 3.52, 10.49], "Hf33": [4.58, 7.74, 7.24], "Hf34": [7.5, 0.05, 9.79], "Hf35": [8.48, 0.85, 2.29], "Hf36": [7.74, 6.49, 9.3], "Hf37": [5.11, 1.92, 2.23], "Hf38": [4.42, 10.18, 0.06], "Hf39": [10.28, 4.29, 8.42], "Hf40": [7.05, 3.12, 7.06], "Hf41": [6.4, 0.3, 5.38], "O42": [5.92, 7.19, 5.9], "O43": [7.96, 4.56, 1.71], "O44": [9.86, 8.2, 7.03], "O45": [2.31, 8.97, 3.36], "O46": [3.54, 5.99, 7.27], "O47": [9.78, 6.16, 9.02], "O48": [5.51, 3.45, 0.78], "O49": [1.46, 7.47, 8.39], "O50": [1.8, 4.37, 8.51], "O51": [10.19, 2.38, 1.48], "O52": [0.83, 7.2, 5.14], "O53": [5.82, 8.59, 0.39], "O54": [3.98, 3.45, 3.28], "O55": [5.61, 10.54, 9.31], "O56": [8.08, 6.46, 7.06], "O57": [5.83, 0.27, 1.38], "O58": [9.23, 0.88, 9.25], "O59": [10.29, 5.06, 6.48], "O60": [0.83, 10.07, 7.77], "O61": [8.57, 6.69, 4.64], "O62": [2.51, 3.87, 0.84], "O63": [0.13, 5.12, 1.5], "O64": [9.0, 2.91, 7.6], "O65": [8.76, 10.03, 0.68], "O66": [7.3, 4.57, 8.74], "O67": [1.02, 1.2, 10.51], "O68": [7.99, 1.82, 0.42], "O69": [9.35, 3.62, 10.21], "O70": [10.23, 0.31, 3.19], "O71": [5.78, 4.56, 6.37], "O72": [2.15, 6.3, 10.61], "O73": [7.14, 7.6, 2.54], "O74": [0.38, 8.28, 10.57], "O75": [5.58, 1.7, 6.75], "O76": [7.02, 2.29, 3.01], "O77": [7.91, 10.47, 7.52], "O78": [7.94, 1.5, 5.73], "O79": [4.77, 8.89, 3.0], "O80": [2.9, 8.75, 6.54], "O81": [3.98, 2.82, 8.86], "O82": [4.47, 6.33, 1.99], "O83": [0.94, 2.09, 8.15], "O84": [2.09, 6.49, 2.61], "O85": [7.81, 9.14, 5.25], "O86": [3.59, 5.64, 4.64], "O87": [0.47, 9.8, 5.34], "O88": [3.74, 1.65, 11.16], "O89": [6.23, 7.64, 8.49], "O90": [0.09, 1.95, 5.62], "O91": [8.02, 4.15, 5.43], "O92": [2.73, 9.84, 9.73], "O93": [4.16, 5.06, 9.86], "O94": [9.83, 8.37, 2.75], "O95": [8.5, 8.55, 9.11], "O96": [3.12, 0.86, 7.83], "O97": [5.28, 9.72, 6.41], "O98": [4.96, 0.77, 4.01], "O99": [6.61, 2.11, 9.07], "O100": [3.21, 0.46, 2.07], "O101": [6.57, 5.88, 0.04], "O102": [3.09, 3.32, 6.12], "O103": [1.64, 2.03, 3.42], "O104": [3.3, 8.44, 0.77], "O105": [1.22, 4.37, 4.44], "O106": [2.6, 0.41, 5.05], "O107": [7.59, 10.04, 3.11], "O108": [8.67, 7.14, 0.4], "O109": [3.78, 7.56, 9.22], "O110": [6.33, 5.11, 3.8], "O111": [9.38, 3.67, 3.52], "Mo112": [9.76, 1.92, 10.57]}}, "gap_in_hse06_ev": 5.73, "gap_in_r2scan_ev": 4.53, "levels": [{"charges": "+3/+2", "above_valence_edge_in_hse06_ev": 1.83, "below_conduction_edge_in_hse06_ev": 3.9, "above_valence_edge_in_r2scan_ev": 1.22}, {"charges": "+2/+1", "above_valence_edge_in_hse06_ev": 2.52, "below_conduction_edge_in_hse06_ev": 3.21, "above_valence_edge_in_r2scan_ev": 1.85}, {"charges": "+1/0", "above_valence_edge_in_hse06_ev": 3.44, "below_conduction_edge_in_hse06_ev": 2.29, "above_valence_edge_in_r2scan_ev": 2.78}, {"charges": "0/−1", "above_valence_edge_in_hse06_ev": 4.16, "below_conduction_edge_in_hse06_ev": 1.57, "above_valence_edge_in_r2scan_ev": 3.22}], "vertical_levels": [{"from_charge": "+3", "to_charge": "+2", "above_valence_edge_in_hse06_ev": 2.9, "below_conduction_edge_in_hse06_ev": 2.83}, {"from_charge": "+2", "to_charge": "+3", "above_valence_edge_in_hse06_ev": 0.59, "below_conduction_edge_in_hse06_ev": 5.14}, {"from_charge": "+2", "to_charge": "+1", "above_valence_edge_in_hse06_ev": 4.43, "below_conduction_edge_in_hse06_ev": 1.3}, {"from_charge": "+1", "to_charge": "+2", "above_valence_edge_in_hse06_ev": 1.28, "below_conduction_edge_in_hse06_ev": 4.45}, {"from_charge": "+1", "to_charge": "0", "above_valence_edge_in_hse06_ev": 4.84, "below_conduction_edge_in_hse06_ev": 0.89}, {"from_charge": "0", "to_charge": "+1", "above_valence_edge_in_hse06_ev": 1.77, "below_conduction_edge_in_hse06_ev": 3.96}, {"from_charge": "0", "to_charge": "−1", "above_valence_edge_in_hse06_ev": 5.42, "below_conduction_edge_in_hse06_ev": 0.31}, {"from_charge": "−1", "to_charge": "0", "above_valence_edge_in_hse06_ev": 2.93, "below_conduction_edge_in_hse06_ev": 2.8}], "u_by_charge_in_hse06_ev": {"+2": 0.69, "+1": 0.92, "0": 0.72}, "states_in_hse06": [{"charge": "+3", "unpaired_electrons": 0, "lowest_of_the_charges_tried_at_fermi_levels": "below 1.83 eV", "formation_energy_in_r2scan_ev": -0.27, "correction_included_in_hse06_ev": 1.62, "bonds_of_the_added_Mo": "O at 1.75, O at 1.83, O at 1.88, O at 1.94, O at 1.96, O at 2.04 Å", "unpaired_electrons_tried_in_either_method": [0], "starts": {"HSE06": 1, "r²SCAN": 8}, "largest_force_ev_per_angstrom": 0.03, "relaxed_positions_of_atoms_that_moved_over_0.15_angstrom": {"Al1": [2.64, 3.29, 4.33], "Al3": [4.13, 4.96, 6.08], "Al10": [3.88, 3.29, 10.47], "Al11": [9.72, 4.17, 1.96], "Al14": [5.38, 1.34, 8.42], "Al16": [2.92, 2.84, 7.66], "Al23": [0.96, 0.84, 4.52], "Al27": [10.2, 3.88, 5.12], "Hf31": [9.46, 0.86, 6.73], "Hf32": [7.1, 3.49, 10.68], "Hf34": [7.2, -0.04, 10.4], "Hf35": [8.51, 0.83, 2.76], "Hf37": [5.2, 1.92, 2.44], "Hf40": [7.09, 3.39, 7.17], "Hf41": [6.52, 0.19, 5.35], "O48": [5.36, 3.24, 0.75], "O49": [1.35, 7.57, 8.36], "O50": [1.88, 4.13, 8.39], "O51": [10.39, 2.64, 1.4], "O57": [5.85, 0.43, 1.18], "O58": [9.01, 0.56, 9.57], "O60": [0.65, 10.21, 7.8], "O64": [9.02, 2.74, 7.52], "O65": [8.67, 9.98, 0.98], "O66": [7.28, 4.49, 8.87], "O67": [0.81, 0.52, 10.95], "O68": [8.13, 1.86, 0.72], "O70": [10.41, 0.36, 3.19], "O71": [5.78, 4.72, 6.43], "O72": [2.01, 6.21, 10.48], "O75": [5.96, 1.77, 6.77], "O77": [7.98, 10.52, 7.14], "O78": [8.33, 1.05, 4.96], "O81": [4.33, 2.76, 8.71], "O83": [0.59, 2.05, 9.14], "O85": [7.72, 8.93, 5.23], "O88": [3.28, 1.53, 10.69], "O89": [6.15, 7.53, 8.57], "O90": [0.28, 1.99, 5.68], "O92": [2.75, 9.74, 9.55], "O96": [2.69, 1.07, 7.68], "O97": [5.23, 9.87, 6.55], "O99": [6.77, 1.92, 9.4], "O100": [3.38, 0.56, 2.04], "O102": [3.27, 3.38, 6.01], "O107": [7.4, 10.06, 3.17], "Mo112": [9.83, 1.79, 10.49]}}, {"charge": "+2", "unpaired_electrons": 1, "carriers": "on or beside the defect", "lowest_of_the_charges_tried_at_fermi_levels": "above 1.83 eV and below 2.52 eV", "formation_energy_in_r2scan_ev": 0.95, "correction_included_in_hse06_ev": 0.85, "bonds_of_the_added_Mo": "O at 1.77, O at 1.92, O at 1.93, O at 1.97, O at 1.97, O at 2.18 Å", "atoms_with_most_spin": [{"atom": "Mo112", "spin": 0.78}], "unpaired_electrons_tried_in_either_method": [1], "starts": {"HSE06": 1, "r²SCAN": 11}, "largest_force_ev_per_angstrom": 0.04, "relaxed_positions_of_atoms_that_moved_over_0.15_angstrom": {"Al14": [5.33, 1.38, 8.46], "Al16": [2.82, 2.82, 7.71], "Hf31": [9.46, 0.87, 6.77], "Hf32": [7.16, 3.53, 10.68], "Hf34": [7.26, 0.04, 10.39], "Hf35": [8.51, 0.88, 2.71], "Hf40": [7.08, 3.38, 7.17], "Hf41": [6.53, 0.22, 5.33], "O50": [1.85, 4.2, 8.38], "O51": [10.43, 2.64, 1.34], "O57": [5.89, 0.34, 1.23], "O58": [8.99, 0.63, 9.48], "O60": [0.66, 10.15, 7.8], "O64": [9.0, 2.76, 7.51], "O65": [8.7, 10.0, 0.96], "O67": [1.03, 0.64, 10.83], "O68": [8.11, 1.87, 0.72], "O70": [10.4, 0.35, 3.18], "O72": [2.01, 6.21, 10.48], "O75": [5.91, 1.79, 6.8], "O77": [7.96, 10.55, 7.13], "O78": [8.33, 1.08, 4.99], "O81": [4.21, 2.73, 8.79], "O83": [0.65, 2.07, 8.96], "O85": [7.69, 8.93, 5.23], "O88": [3.65, 1.59, 11.06], "O90": [0.26, 1.98, 5.7], "O92": [2.84, 9.74, 9.53], "O96": [2.72, 1.03, 7.69], "O97": [5.24, 9.84, 6.54], "O99": [6.73, 2.02, 9.37], "O102": [3.22, 3.36, 6.04], "O109": [3.72, 7.42, 9.2], "O111": [9.35, 3.47, 3.53], "Mo112": [9.9, 1.86, 10.38]}}, {"charge": "+1", "unpaired_electrons": 2, "carriers": "on or beside the defect", "lowest_of_the_charges_tried_at_fermi_levels": "above 2.52 eV and below 3.44 eV", "formation_energy_in_r2scan_ev": 2.8, "correction_included_in_hse06_ev": 0.3, "bonds_of_the_added_Mo": "O at 1.90, O at 1.93, O at 1.93, O at 2.02, O at 2.06, O at 2.30 Å", "atoms_with_most_spin": [{"atom": "Mo112", "spin": 1.52}], "other_minima": [{"uncorrected_energy_over_this_in_hse06_ev": 0.31, "unpaired_electrons": 2}, {"uncorrected_energy_over_this_in_hse06_ev": 0.32, "unpaired_electrons": 0}], "unpaired_electrons_tried_in_either_method": [0, 2], "starts": {"HSE06": 3, "r²SCAN": 18}, "largest_force_ev_per_angstrom": 0.015, "relaxed_positions_of_atoms_that_moved_over_0.15_angstrom": {"Al11": [9.75, 4.28, 1.91], "Al15": [0.7, 8.56, 3.91], "Hf31": [9.42, 0.97, 7.01], "O51": [10.52, 2.87, 1.29], "O58": [9.18, 0.75, 9.11], "O60": [0.86, 10.19, 7.67], "O63": [0.07, 5.42, 1.56], "O67": [1.03, 0.73, 10.78], "O68": [8.14, 1.89, 0.41], "O69": [9.26, 3.81, 10.15], "O70": [10.07, 0.64, 3.12], "O83": [0.96, 2.13, 8.69], "O92": [2.84, 9.76, 9.62], "Mo112": [9.92, 2.01, 10.33]}}, {"charge": "0", "unpaired_electrons": 3, "carriers": "on or beside the defect", "lowest_of_the_charges_tried_at_fermi_levels": "above 3.44 eV and below 4.16 eV", "formation_energy_in_r2scan_ev": 5.58, "bonds_of_the_added_Mo": "O at 2.02, O at 2.04, O at 2.04, O at 2.04, O at 2.06, O at 2.46 Å", "atoms_with_most_spin": [{"atom": "Mo112", "spin": 2.27}, {"atom": "O58", "spin": 0.13, "from_the_added_atom_angstrom": 2.0, "bonds": "Hf at 1.98, Mo at 2.02, Hf at 2.10 Å"}, {"atom": "O67", "spin": 0.12, "from_the_added_atom_angstrom": 2.0, "bonds": "Al at 1.79, Hf at 2.00, Mo at 2.04 Å"}], "other_minima": [{"uncorrected_energy_over_this_in_hse06_ev": 0.2, "unpaired_electrons": 1}, {"uncorrected_energy_over_this_in_hse06_ev": 0.45, "unpaired_electrons": 1}], "unpaired_electrons_tried_in_either_method": [1, 3], "starts": {"HSE06": 4, "r²SCAN": 16}, "largest_force_ev_per_angstrom": 0.019, "relaxed_positions_of_atoms_that_moved_over_0.15_angstrom": {"Al11": [9.68, 4.11, 1.68], "Al26": [3.43, 10.33, 6.32], "Hf28": [7.64, 8.34, 6.94], "Hf31": [9.76, 1.17, 7.02], "Hf34": [7.29, -0.14, 9.64], "Hf41": [6.28, 0.32, 5.61], "O55": [5.45, 10.62, 9.4], "O58": [8.89, 0.72, 8.87], "O61": [8.55, 6.79, 4.75], "O63": [0.1, 5.21, 1.36], "O65": [9.02, 10.18, 0.53], "O67": [1.17, 1.23, 10.48], "O68": [7.72, 1.77, 0.42], "O77": [7.2, 10.19, 7.53], "O78": [7.94, 1.41, 6.02], "O81": [3.84, 2.76, 8.96], "O88": [3.78, 1.7, 11.32], "O90": [0.09, 2.03, 5.49], "O97": [5.05, 9.69, 6.23], "O107": [7.72, 9.92, 2.89], "O111": [9.43, 3.92, 3.43], "Mo112": [9.62, 1.55, 10.57]}}, {"charge": "−1", "unpaired_electrons": 2, "carriers": "on or beside the defect", "lowest_of_the_charges_tried_at_fermi_levels": "above 4.16 eV", "formation_energy_in_r2scan_ev": 8.8, "correction_included_in_hse06_ev": -0.05, "bonds_of_the_added_Mo": "O at 2.07, O at 2.08, O at 2.08, O at 2.09, O at 2.14, O at 2.35 Å", "atoms_with_most_spin": [{"atom": "Mo112", "spin": 1.61}, {"atom": "O67", "spin": 0.1, "from_the_added_atom_angstrom": 2.1, "bonds": "Al at 1.79, Hf at 2.00, Mo at 2.07 Å"}], "other_minima": [{"uncorrected_energy_over_this_in_hse06_ev": 0.09, "unpaired_electrons": 0}, {"uncorrected_energy_over_this_in_hse06_ev": 0.25, "unpaired_electrons": 2}, {"uncorrected_energy_over_this_in_hse06_ev": 0.4, "unpaired_electrons": 4}], "unpaired_electrons_tried_in_either_method": [0, 2, 4], "starts": {"HSE06": 4, "r²SCAN": 20}, "largest_force_ev_per_angstrom": 0.029, "relaxed_positions_of_atoms_that_moved_over_0.15_angstrom": {"Al11": [9.68, 4.16, 1.64], "Al26": [3.42, 10.32, 6.32], "Hf28": [7.64, 8.35, 6.92], "Hf31": [9.75, 1.16, 7.02], "Hf34": [7.33, -0.14, 9.65], "Hf35": [8.61, 0.9, 2.2], "Hf37": [5.28, 1.99, 2.29], "Hf38": [4.33, 10.2, 0.19], "Hf41": [6.26, 0.33, 5.6], "O45": [2.37, 8.86, 3.48], "O51": [10.2, 2.46, 1.62], "O55": [5.45, 10.64, 9.43], "O57": [5.65, 0.23, 1.53], "O58": [8.88, 0.72, 8.84], "O61": [8.56, 6.84, 4.76], "O63": [0.08, 5.27, 1.31], "O65": [8.95, 10.13, 0.47], "O68": [7.6, 1.74, 0.44], "O69": [9.34, 3.54, 10.36], "O70": [10.39, 0.28, 3.13], "O76": [7.16, 2.33, 3.07], "O77": [7.17, 10.18, 7.52], "O78": [7.92, 1.42, 6.03], "O81": [3.82, 2.73, 9.0], "O85": [7.76, 9.27, 5.16], "O88": [3.78, 1.7, 11.39], "O90": [0.06, 2.03, 5.46], "O97": [5.04, 9.69, 6.21], "O100": [2.93, 0.29, 2.06], "O107": [7.75, 9.92, 2.84], "O111": [9.47, 4.06, 3.43], "Mo112": [9.56, 1.44, 10.68]}}]}